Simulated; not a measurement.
{"series": "Responses to fields and strains: ZnO with n Be on cation sites, in a cell of 48 formula units, as a film at -2% strain", "what_changes": "the number n", "about": "These values are gathered from the members' own records, and the series may have further members that aren't given here. A pair of members is compared in the methods that have both. The methods disagree on it if two put it in opposite orders, each by more than any stated margin, and it's otherwise too close to tell if one is within that margin. Signs are counted likewise. A percentage is null where the mean size is within the margin. Agreement between methods doesn't show that they're right.", "quantities": [{"quantity": "the wurtzite phase's static permittivity along c", "methods_and_checks": ["DFT, for one domain at 0 K, from structures that the learned potential PET-MAD proposed. Each functional has its own relaxations. Against measurements, the static permittivity of stress-free cells in r²SCAN+rVV10 had errors of +12 to +18% (2 values) in ZnO and its alloys."], "members": [{"member": "n = 0 (Zn48O48)", "r²SCAN+rVV10": 9.11, "r²SCAN": 9.23, "PBEsol": 10.45, "LDA": 9.73}, {"member": "n = 4 (Zn44Be4O48)", "r²SCAN+rVV10": 9.03, "r²SCAN": 9.18, "PBEsol": 10.1, "LDA": 9.42}, {"member": "n = 12 (Zn36Be12O48)", "note": "Its own record lists a doubt. The wurtzite phase's ions don't respond linearly to strains of ±0.5% in r²SCAN+rVV10, so its linear values may hold only for much smaller ones.", "r²SCAN+rVV10": 9.78, "r²SCAN": 9.85, "PBEsol": 10.26, "LDA": 9.4}], "agreement": {"margin": 0.05, "all methods": {"on_each_member's_sign": {"agree": 3, "disagree": 0}, "on_each_pair's_order": {"agree": 0, "disagree": 1, "too_close_to_tell": 2}}, "r²SCAN against r²SCAN+rVV10": {"on_each_member's_sign": {"agree": 3, "disagree": 0}, "on_each_pair's_order": {"agree": 2, "disagree": 0, "too_close_to_tell": 1}, "mean_difference": 0.113, "mean_absolute_difference_as_percent_of_the_mean_size": 1.2, "mean_absolute_difference_in_changes_between_members_as_percent_of_their_mean_size": 10.7}, "PBEsol against r²SCAN+rVV10": {"on_each_member's_sign": {"agree": 3, "disagree": 0}, "on_each_pair's_order": {"agree": 2, "disagree": 1}, "mean_difference": 0.963, "mean_absolute_difference_as_percent_of_the_mean_size": 10.4, "mean_absolute_difference_in_changes_between_members_as_percent_of_their_mean_size": 114.7}, "LDA against r²SCAN+rVV10": {"on_each_member's_sign": {"agree": 3, "disagree": 0}, "on_each_pair's_order": {"agree": 1, "disagree": 1, "too_close_to_tell": 1}, "mean_difference": 0.21, "mean_absolute_difference_as_percent_of_the_mean_size": 5.0, "mean_absolute_difference_in_changes_between_members_as_percent_of_their_mean_size": 133.3}}}, {"quantity": "the wurtzite phase's e33, in C/m²", "methods_and_checks": ["DFT, for one domain at 0 K, from structures that the learned potential PET-MAD proposed. Each functional has its own relaxations. Against measurements, the constants e of stress-free cells in r²SCAN+rVV10 had errors of +9 to +43% (3 values) in ZnO and its alloys."], "members": [{"member": "n = 0 (Zn48O48)", "r²SCAN+rVV10": 1.1, "r²SCAN": 1.04, "PBEsol": 1.03, "LDA": 1.11}, {"member": "n = 4 (Zn44Be4O48)", "r²SCAN+rVV10": 1.04, "r²SCAN": 0.98, "PBEsol": 0.98, "LDA": 1.05}, {"member": "n = 12 (Zn36Be12O48)", "note": "Its own record lists a doubt. The wurtzite phase's ions don't respond linearly to strains of ±0.5% in r²SCAN+rVV10, so its linear values may hold only for much smaller ones.", "r²SCAN+rVV10": 0.6, "r²SCAN": 0.6, "PBEsol": 0.66, "LDA": 0.84}], "agreement": {"margin": 0.015, "all methods": {"on_each_member's_sign": {"agree": 3, "disagree": 0}, "on_each_pair's_order": {"agree": 3, "disagree": 0}}, "r²SCAN against r²SCAN+rVV10": {"on_each_member's_sign": {"agree": 3, "disagree": 0}, "on_each_pair's_order": {"agree": 3, "disagree": 0}, "mean_difference": -0.04, "mean_absolute_difference_as_percent_of_the_mean_size": 4.4, "mean_absolute_difference_in_changes_between_members_as_percent_of_their_mean_size": 12.0}, "PBEsol against r²SCAN+rVV10": {"on_each_member's_sign": {"agree": 3, "disagree": 0}, "on_each_pair's_order": {"agree": 3, "disagree": 0}, "mean_difference": -0.0233, "mean_absolute_difference_as_percent_of_the_mean_size": 6.9, "mean_absolute_difference_in_changes_between_members_as_percent_of_their_mean_size": 26.0}, "LDA against r²SCAN+rVV10": {"on_each_member's_sign": {"agree": 3, "disagree": 0}, "on_each_pair's_order": {"agree": 3, "disagree": 0}, "mean_difference": 0.0867, "mean_absolute_difference_as_percent_of_the_mean_size": 9.5, "mean_absolute_difference_in_changes_between_members_as_percent_of_their_mean_size": 46.0}}}, {"quantity": "the wurtzite phase's d33 with its plane clamped, in pm/V", "methods_and_checks": ["DFT, for one domain at 0 K, from structures that the learned potential PET-MAD proposed. Each functional has its own relaxations. Against measurements, the constants d of stress-free cells in r²SCAN+rVV10 had errors of +71 to +122% (2 values) in ZnO and its alloys."], "members": [{"member": "n = 0 (Zn48O48)", "r²SCAN+rVV10": 4.12, "r²SCAN": 3.96, "PBEsol": 4.02, "LDA": 3.91}, {"member": "n = 4 (Zn44Be4O48)", "r²SCAN+rVV10": 3.78, "r²SCAN": 3.6, "PBEsol": 3.68, "LDA": 3.61}, {"member": "n = 12 (Zn36Be12O48)", "note": "Its own record lists a doubt. The wurtzite phase's ions don't respond linearly to strains of ±0.5% in r²SCAN+rVV10, so its linear values may hold only for much smaller ones.", "r²SCAN+rVV10": 2.18, "r²SCAN": 2.21, "PBEsol": 2.43, "LDA": 2.78}], "agreement": {"margin": 0.05, "all methods": {"on_each_member's_sign": {"agree": 3, "disagree": 0}, "on_each_pair's_order": {"agree": 3, "disagree": 0}}, "r²SCAN against r²SCAN+rVV10": {"on_each_member's_sign": {"agree": 3, "disagree": 0}, "on_each_pair's_order": {"agree": 3, "disagree": 0}, "mean_difference": -0.103, "mean_absolute_difference_as_percent_of_the_mean_size": 3.7, "mean_absolute_difference_in_changes_between_members_as_percent_of_their_mean_size": 10.8}, "PBEsol against r²SCAN+rVV10": {"on_each_member's_sign": {"agree": 3, "disagree": 0}, "on_each_pair's_order": {"agree": 3, "disagree": 0}, "mean_difference": 0.0167, "mean_absolute_difference_as_percent_of_the_mean_size": 4.5, "mean_absolute_difference_in_changes_between_members_as_percent_of_their_mean_size": 18.0}, "LDA against r²SCAN+rVV10": {"on_each_member's_sign": {"agree": 3, "disagree": 0}, "on_each_pair's_order": {"agree": 3, "disagree": 0}, "mean_difference": 0.0733, "mean_absolute_difference_as_percent_of_the_mean_size": 9.7, "mean_absolute_difference_in_changes_between_members_as_percent_of_their_mean_size": 41.8}}}, {"quantity": "the wurtzite phase's thickness coupling kt², in %", "methods_and_checks": ["DFT, for one domain at 0 K, from structures that the learned potential PET-MAD proposed. Each functional has its own relaxations. This quantity wasn't checked against measurements in ZnO."], "members": [{"member": "n = 0 (Zn48O48)", "r²SCAN+rVV10": 5.3, "r²SCAN": 4.8, "PBEsol": 4.3, "LDA": 4.8}, {"member": "n = 4 (Zn44Be4O48)", "r²SCAN+rVV10": 4.7, "r²SCAN": 4.2, "PBEsol": 3.9, "LDA": 4.4}, {"member": "n = 12 (Zn36Be12O48)", "note": "Its own record lists a doubt. The wurtzite phase's ions don't respond linearly to strains of ±0.5% in r²SCAN+rVV10, so its linear values may hold only for much smaller ones.", "r²SCAN+rVV10": 1.5, "r²SCAN": 1.5, "PBEsol": 1.7, "LDA": 2.7}], "agreement": {"margin": 0.15, "all methods": {"on_each_member's_sign": {"agree": 3, "disagree": 0}, "on_each_pair's_order": {"agree": 3, "disagree": 0}}, "r²SCAN against r²SCAN+rVV10": {"on_each_member's_sign": {"agree": 3, "disagree": 0}, "on_each_pair's_order": {"agree": 3, "disagree": 0}, "mean_difference": -0.333, "mean_absolute_difference_as_percent_of_the_mean_size": 8.7, "mean_absolute_difference_in_changes_between_members_as_percent_of_their_mean_size": 13.2}, "PBEsol against r²SCAN+rVV10": {"on_each_member's_sign": {"agree": 3, "disagree": 0}, "on_each_pair's_order": {"agree": 3, "disagree": 0}, "mean_difference": -0.533, "mean_absolute_difference_as_percent_of_the_mean_size": 17.4, "mean_absolute_difference_in_changes_between_members_as_percent_of_their_mean_size": 31.6}, "LDA against r²SCAN+rVV10": {"on_each_member's_sign": {"agree": 3, "disagree": 0}, "on_each_pair's_order": {"agree": 3, "disagree": 0}, "mean_difference": 0.133, "mean_absolute_difference_as_percent_of_the_mean_size": 17.4, "mean_absolute_difference_in_changes_between_members_as_percent_of_their_mean_size": 44.7}}}, {"quantity": "the wurtzite phase's C33, in GPa", "methods_and_checks": ["DFT, for one domain at 0 K, from structures that the learned potential PET-MAD proposed. Each functional has its own relaxations. Against measurements, the stiffness of stress-free cells in r²SCAN+rVV10 had errors of −19 to +14% (5 values) in ZnO and its alloys."], "members": [{"member": "n = 0 (Zn48O48)", "r²SCAN+rVV10": 267.0, "r²SCAN": 263.0, "PBEsol": 257.0, "LDA": 283.0}, {"member": "n = 4 (Zn44Be4O48)", "r²SCAN+rVV10": 276.0, "r²SCAN": 272.0, "PBEsol": 265.0, "LDA": 292.0}, {"member": "n = 12 (Zn36Be12O48)", "note": "Its own record lists a doubt. The wurtzite phase's ions don't respond linearly to strains of ±0.5% in r²SCAN+rVV10, so its linear values may hold only for much smaller ones.", "r²SCAN+rVV10": 275.0, "r²SCAN": 269.0, "PBEsol": 271.0, "LDA": 302.0}], "agreement": {"margin": 1.5, "all methods": {"on_each_member's_sign": {"agree": 3, "disagree": 0}, "on_each_pair's_order": {"agree": 2, "disagree": 1}}, "r²SCAN against r²SCAN+rVV10": {"on_each_member's_sign": {"agree": 3, "disagree": 0}, "on_each_pair's_order": {"agree": 2, "disagree": 0, "too_close_to_tell": 1}, "mean_difference": -4.67, "mean_absolute_difference_as_percent_of_the_mean_size": 1.7, "mean_absolute_difference_in_changes_between_members_as_percent_of_their_mean_size": 22.2}, "PBEsol against r²SCAN+rVV10": {"on_each_member's_sign": {"agree": 3, "disagree": 0}, "on_each_pair's_order": {"agree": 2, "disagree": 0, "too_close_to_tell": 1}, "mean_difference": -8.33, "mean_absolute_difference_as_percent_of_the_mean_size": 3.1, "mean_absolute_difference_in_changes_between_members_as_percent_of_their_mean_size": 77.8}, "LDA against r²SCAN+rVV10": {"on_each_member's_sign": {"agree": 3, "disagree": 0}, "on_each_pair's_order": {"agree": 2, "disagree": 0, "too_close_to_tell": 1}, "mean_difference": 19.7, "mean_absolute_difference_as_percent_of_the_mean_size": 7.2, "mean_absolute_difference_in_changes_between_members_as_percent_of_their_mean_size": 122.2}}}]}